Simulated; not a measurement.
{"formula": "EuSnI4", "space_group": "C2/m", "property": "effective masses", "method": {"name": "r²SCAN+rVV10 without spin–orbit coupling or phonons, as the bare bands' conductivity masses, averaged over each edge's carriers at 300 K", "program": "The DFT code and BoltzTraP2 26.3.1", "known_error": "We have no test on magnets or on bands as narrow as its holes', whose masses depend strongly on the functional, and whose real carriers often hop as small polarons."}, "notes": ["The layers lie in the bc plane.", "A carrier's mass is the harmonic mean over directions.", "The distance to the next band is the least at one k-point, among the states within 0.1 eV of the edge.", "A density-of-states mass is that of one band with both spins which would hold as many carriers.", "The moments are held in their order, which a real crystal may have lost at 300 K. Another order, even of nearly the same energy, can halve or double a heavy mass.", "Values are capped at 50 mₑ. A heavier mass is only rough, and the interpolation's noise can make it far too light.", "r²SCAN+rVV10 puts europium's filled 4f states too high, so the holes here may be theirs where a real crystal's aren't.", "Coordinates of k are in the reciprocal axes of the conventional cell.", "The remaining notes are on the crystal's structure and ground state.", "r²SCAN can make the volume of a compound of divalent Eu 5% too small.", "r²SCAN puts europium's filled 4f states too high, so the real gap may be much wider than r²SCAN's.", "The ground state's two gaps alone don't show whether spin–orbit coupling has inverted the bands.", "With spin–orbit coupling a gap in r²SCAN+rVV10 is usually too narrow, unless the bands are inverted, so it needn't be nearer the real one than the gap without.", "r²SCAN+rVV10 can choose the wrong magnetic order, or give one to a crystal that really has none."], "caution": "Some of these results are doubtful; see the notes after them.", "values": {"electron_mass_mₑ": 0.47, "electron_masses_by_direction_mₑ": {"along b": 0.23, "at 19° from a": 0.71, "at 19° from the normal to the ab plane": 1.7}, "electron_mass_within_layers_mₑ": 0.37, "electron_density_of_states_mass_mₑ": 0.46, "effective_density_of_conduction_states_at_300_K_per_cm3": 7.9e+18, "conduction_bottom_at": "zone-boundary point k = (1, 0, 0)", "distance_to_the_next_conduction_band_of_its_spin_eV": 0.59, "distance_to_the_conduction_bottom_of_the_other_spin_eV": 0.03, "hole_mass_mₑ": 25, "hole_masses_by_direction_mₑ": {"along b": 8.8, "at 5° from a": "over 50", "at 5° from the normal to the ab plane": "over 50"}, "hole_mass_within_layers_mₑ": 17, "hole_density_of_states_mass_mₑ": 13, "effective_density_of_valence_states_at_300_K_per_cm3": 1.2e+21, "valence_top_at": "Γ", "distance_to_the_next_valence_band_of_its_spin_eV": 0.0, "distance_to_the_valence_top_of_the_other_spin_eV": 1.82}, "structure": {"cell": {"a": 16.082, "b": 4.558, "c": 7.95, "beta": 119.82}, "sites": [["Eu", "2a", 0, 0, 0], ["Sn", "2d", 0, 0.5, 0.5], ["I", "4i", 0.1308, 0, 0.4678], ["I", "4i", 0.3693, 0, 0.0404]], "relaxed_in": "r²SCAN+rVV10", "starting_structure": "a calculated one from the Open Quantum Materials Database"}, "ground_state": {"method": "r²SCAN+rVV10", "program": "dft", "energy_above_hull_meV_per_atom": 5, "magnetic_order": "ferromagnetic", "kind_of_order_is_decided_in_this_method": false}, "notes_on_the_results": {"notes": ["Spin–orbit coupling, which is left out, takes much of r²SCAN+rVV10's gap, so the real masses may be far from these, and even several times lighter.", "Holes, whose edge lies at Γ: 8.76 mₑ along b, 180 at 5° from a and 570 at 5° from the normal to the ab plane, with a harmonic mean of 24.7. Within the layers the mass runs from 8.76 mₑ along b to 330 along c, with a harmonic mean of 17.1, or 14.9 with the heavier counted as 50. Their density-of-states mass, that of one band with both spins which would hold as many carriers as all their valleys do, is 13.2 mₑ. At the edge's own wavevector, the next band of its spin lies 0.05 eV lower. Among the states within 0.1 eV of the edge, that vertical distance falls to zero. The other spin's edge lies about 1.82 eV lower.", "The gap of these bands, 0.63 eV, is well under HSE06's, 2.44, so a light band's mass is probably too light.", "The remaining notes are on the crystal's structure and ground state.", "The magnetic order is undecided, since the lowest states are too close to rank with confidence."]}, "run_times": {"this_property": ["r²SCAN+rVV10 single point with band energies, 5 runs (6 atoms, 200 k-points, spin-polarised): from 13 s (bands at 320 k-points) to 36 s (bands at 255 k-points) on 16 vCPUs, summing to 1.8 min.", "BoltzTraP2, band interpolation and Boltzmann transport (6 atoms, 9 bands, 488 irreducible k-points): 13 s on 4 vCPUs (Intel Xeon).", "Together these used 30 vCPU-minutes."]}}